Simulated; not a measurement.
{"formula": "Rb2PbO3", "space_group": "Cmc2_1", "property": "Raman spectrum", "method": {"name": "harmonic modes at Γ, from force constants, Born charges and Raman tensors by perturbation theory in r²SCAN, with Placzek's formula for a powder's areas at 532 nm and 300 K, off resonance", "program": "The DFT code, with our own scripts for the modes, their symmetries and their areas", "known_error": "In our tests on 40 insulators, half of 110 measured Raman lines were met within 1.4%, and nine in ten within 7%; the line of largest area was the one that is measured strongest in 8 of 10 crystals (whose spectra we took from memory), and no efficiency was set against a measured one."}, "notes": ["Strongest means of largest area. Widths aren't calculated, and a narrow line may stand taller.", "Only a few kinds of bond are examined in naming a mode's motion, so it may also stretch others.", "The vibrations are calculated without spin–orbit coupling, which can shift them with such heavy atoms.", "Stability away from Γ wasn't calculated.", "The remaining notes are on the crystal's structure and ground state.", "The gap in r²SCAN is typically 20 to 30% too narrow, by our tests."], "caution": "Some of these results are doubtful; see the notes after them.", "structure": {"cell": {"a": 10.932, "b": 7.411, "c": 6.048}, "sites": [["Rb", "8b", 0.1621, 0.1428, 0], ["Pb", "4a", 0, 0.4068, 0.4739], ["O", "4a", 0, 0.139, 0.4011], ["O", "8b", 0.1295, 0.5216, 0.2341]], "relaxed_in": "r²SCAN", "starting_structure": "a measured one from the Crystallography Open Database"}, "values": {"lines_allowed_by_symmetry": 33, "strongest_line_cm-1": 595, "strongest_line_percent_of_area": 30, "strongest_line_efficiency_1e-9_per_cm_per_sr": 310, "total_efficiency_1e-9_per_cm_per_sr": 1000, "lines": [{"frequency_cm-1": 64, "symmetry": "B1", "area_percent_of_strongest": "<1", "kinetic_energy_and_motion": "Rb 98%"}, {"frequency_cm-1": 65, "symmetry": "A2", "area_percent_of_strongest": "<1", "kinetic_energy_and_motion": "Rb 56%, Pb 29%, O 15%"}, {"frequency_cm-1": 67, "symmetry": "A1", "area_percent_of_strongest": 1, "kinetic_energy_and_motion": "Rb 63%, Pb 31%"}, {"frequency_cm-1": 71, "symmetry": "A2", "area_percent_of_strongest": "<1", "kinetic_energy_and_motion": "Rb 97%"}, {"frequency_cm-1": 76, "symmetry": "A1", "area_percent_of_strongest": 10, "kinetic_energy_and_motion": "Rb 75%"}, {"frequency_cm-1": 82, "symmetry": "B1", "area_percent_of_strongest": "<1", "kinetic_energy_and_motion": "Rb 77%, O 20%"}, {"frequency_cm-1": 87, "symmetry": "B2", "area_percent_of_strongest": 2, "kinetic_energy_and_motion": "Rb 74%, Pb 21%"}, {"frequency_cm-1": 89, "symmetry": "A2", "area_percent_of_strongest": 1, "kinetic_energy_and_motion": "Rb 97%"}, {"frequency_cm-1": 94, "symmetry": "B2", "area_percent_of_strongest": 2, "kinetic_energy_and_motion": "Rb 97%"}, {"frequency_cm-1": 98, "symmetry": "A2", "area_percent_of_strongest": 6, "kinetic_energy_and_motion": "Pb 50%, Rb 45%"}, {"frequency_cm-1": 104, "symmetry": "B1", "area_percent_of_strongest": 2, "kinetic_energy_and_motion": "Rb 47%, O 27%, Pb 26%"}, {"frequency_cm-1": 108, "symmetry": "A1", "area_percent_of_strongest": 9, "kinetic_energy_and_motion": "Rb 64%, Pb 24%"}, {"frequency_cm-1": 110, "symmetry": "B2", "area_percent_of_strongest": 3, "kinetic_energy_and_motion": "Rb 83%"}, {"frequency_cm-1": 114, "symmetry": "A1", "area_percent_of_strongest": 11, "kinetic_energy_and_motion": "O 66%, Rb 26%"}, {"frequency_cm-1": 119, "symmetry": "B1", "area_percent_of_strongest": 5, "kinetic_energy_and_motion": "O 59%, Rb 37%"}, {"frequency_cm-1": 125, "symmetry": "A1", "area_percent_of_strongest": 8, "kinetic_energy_and_motion": "Pb 52%, Rb 31%, O 17%"}, {"frequency_cm-1": 136, "symmetry": "A2", "area_percent_of_strongest": 9, "kinetic_energy_and_motion": "O 80%"}, {"frequency_cm-1": 161, "symmetry": "B2", "area_percent_of_strongest": 26, "kinetic_energy_and_motion": "Pb 53%, O 45%"}, {"frequency_cm-1": 196, "symmetry": "B1", "area_percent_of_strongest": "<1", "kinetic_energy_and_motion": "O 95%"}, {"frequency_cm-1": 204, "symmetry": "A1", "area_percent_of_strongest": 1, "kinetic_energy_and_motion": "O 92%"}, {"frequency_cm-1": 210, "symmetry": "B2", "area_percent_of_strongest": 9, "kinetic_energy_and_motion": "O 56%, Pb 41%"}, {"frequency_cm-1": 219, "symmetry": "A2", "area_percent_of_strongest": 17, "kinetic_energy_and_motion": "O 100%"}, {"frequency_cm-1": 260, "symmetry": "B2", "area_percent_of_strongest": "<1", "kinetic_energy_and_motion": "O 89%"}, {"frequency_cm-1": 296, "symmetry": "B1", "area_percent_of_strongest": 7, "kinetic_energy_and_motion": "O 99%; stretches Pb–O"}, {"frequency_cm-1": 361, "symmetry": "A2", "area_percent_of_strongest": 1, "kinetic_energy_and_motion": "O 100%; stretches Pb–O"}, {"frequency_cm-1": 367, "symmetry": "A1", "area_percent_of_strongest": 5, "kinetic_energy_and_motion": "O 93%; stretches Pb–O"}, {"frequency_cm-1": 415, "symmetry": "B1", "area_percent_of_strongest": "<1", "kinetic_energy_and_motion": "O 87%; stretches Pb–O"}, {"frequency_cm-1": 454, "symmetry": "A2", "area_percent_of_strongest": 3, "kinetic_energy_and_motion": "O 97%; stretches Pb–O"}, {"frequency_cm-1": 466, "symmetry": "B2", "area_percent_of_strongest": 4, "kinetic_energy_and_motion": "O 97%; stretches Pb–O"}, {"frequency_cm-1": 489, "symmetry": "A1", "area_percent_of_strongest": 85, "kinetic_energy_and_motion": "O 99%; stretches Pb–O"}, {"frequency_cm-1": 501, "symmetry": "B2", "area_percent_of_strongest": "<1", "kinetic_energy_and_motion": "O 97%; stretches Pb–O"}, {"frequency_cm-1": 576, "symmetry": "B2", "area_percent_of_strongest": 5, "kinetic_energy_and_motion": "O 96%; stretches Pb–O"}, {"frequency_cm-1": 595, "symmetry": "A1", "area_percent_of_strongest": 100, "kinetic_energy_and_motion": "O 95%; stretches Pb–O"}], "optical_modes_by_where_symmetry_allows_them": {"Raman": "8A2", "Raman and infrared": "9A1 + 7B1 + 9B2"}, "mean_electronic_permittivity": 3.45}, "ground_state": {"method": "r²SCAN", "program": "dft", "energy_above_hull_meV_per_atom": 0, "magnetic_order": "none"}, "notes_on_the_results": {"notes": ["The line at 489 cm⁻¹ is 85% as strong as the strongest, so a small error could make them change places.", "In the vibration at 595 cm⁻¹, with the largest move of an atom taken as 0.1 Å, the first-order changes of length include 0.00 to +0.11 Å for Pb–O (2.03 to 2.20 Å long, and changing most at 2.03) and −0.07 to 0.00 Å for Rb–O (2.80 to 3.16 Å long, and changing most at 2.80).", "For the three strongest lines, the sites with at least 15% of the kinetic energy are: O1 (92%) in the A1 line at 595 cm⁻¹; O2 (97%) in the A1 line at 489 cm⁻¹; Pb (53%) and O1 (42%) in the B2 line at 161 cm⁻¹. An element's sites are numbered in the structure's order.", "With a least direct gap of only 1.89 eV in r²SCAN, the Raman strengths are rough, and in our test a gap of 1.2 eV gave ZnO the wrong strongest line. They grow fast as a gap narrows, so any error in the gap shows in them, and a laser of 2.33 eV that is near the real gap, or above it, gives other strengths, by resonance.", "Polar modes are given at their transverse frequencies, with only the Raman area that is scattered within about 15 cm⁻¹ of those. Their longitudinal and oblique waves scatter at other frequencies, up to 615 cm⁻¹, and are left out of the lines, the total and the shares."]}, "run_times": {"this_property": ["r²SCAN DFPT Γ-point phonons, permittivity and Born charges with their ground state (12 atoms, 72 k-points, further k-points of its own for the field's response): 45 s on 16 vCPUs (AMD EPYC).", "r²SCAN DFPT Raman tensors and χ⁽²⁾ with their ground state (12 atoms, 4×4×4 k-mesh, 6×6×6 k-mesh for the density and further k-points of its own for the field's response): 1.9 min on 16 vCPUs (AMD EPYC).", "Together these used 43 vCPU-minutes."]}}